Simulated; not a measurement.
{"formula": "CuHPO4", "space_group": "R-3", "property": "magnetic ground state among collinear orders", "method": {"name": "r²SCAN", "program": "dft", "known_error": "On insulators without a U in our tests, it told rightly whether a magnet has a net moment or is an antiferromagnet in 124 of 135, missed measured ordered moments by 0.4 μB on average, and gave an order to 9 of 22 that really have none. Its competing phases and elements may have used any of our builds. Put on one zero, their energies agreed within 0.13 meV per atom in nine of ten, but about one magnetic run in fifty ended in another state."}, "notes": ["The moments are spins alone, and a site's is that within a sphere whose radius is about 0.4 of its atom's shortest bond.", "A label such as O1 counts that element's sites, in the structure's order."], "caution": "Some of these results are doubtful; see the notes after them.", "structure": {"cell": {"a": 16.051, "c": 6.656}, "sites": [["Cu", "18f", 0.0111, 0.2625, 0.1769], ["H", "18f", 0.0239, 0.8574, 0.2943], ["P", "18f", 0.0655, 0.4997, 0.2494], ["O", "18f", 0.0091, 0.6057, 0.7205], ["O", "18f", 0.025, 0.5658, 0.3095], ["O", "18f", 0.0464, 0.1788, 0.7263], ["O", "18f", 0.085, 0.234, 0.3632]], "relaxed_in": "r²SCAN", "starting_structure": "a measured one from the Crystallography Open Database"}, "values": {"magnetic_order": "antiferromagnetic", "kind_of_order_is_decided_in_this_method": true, "net_moment_μB_per_formula_unit": 0.0, "site_moments_μB": {"Cu": [0.71, -0.71], "O1": [0.04, -0.04], "O4": [0.06, -0.06]}, "list_of_orders": [{"order": "the ground state's order (spins opposed in all of the Cu–Cu pairs at 3.07 Å, none at 4.76 Å and none at 4.81 Å)", "energy_meV_per_magnetic_atom": -1.2}, {"order": "spins opposed in all of the Cu–Cu pairs at 3.07 Å, all at 4.76 Å and all at 4.81 Å", "energy_meV_per_magnetic_atom": -0.9}, {"order": "spins opposed in 2/3 of the Cu–Cu pairs at 3.07 Å, none at 4.76 Å and 2/3 at 4.81 Å", "energy_meV_per_magnetic_atom": -0.7}, {"order": "spins opposed in 2/3 of the Cu–Cu pairs at 3.07 Å, 1/3 at 4.76 Å and 2/3 at 4.81 Å", "energy_meV_per_magnetic_atom": -0.7}, {"order": "parallel spins", "energy_meV_per_magnetic_atom": 0}]}, "ground_state": {"method": "r²SCAN", "program": "dft", "energy_above_hull_meV_per_atom": 0}, "notes_on_the_results": {"notes": ["By their coarse meshes of k-points, the list's energies can be several meV off.", "Spins are opposed in all of the Cu–Cu pairs at 3.08 Å.", "This is the lowest state found from 16 collinear starts. The list's distances and energies, per Cu, are from rougher runs with fewer k-points, on the structure relaxed from parallel spins. With the two compared states relaxed and with the full k-points, this state lies 1.5 meV per Cu below parallel spins. The list leaves out further states, from −0.6 up.", "Without a U, the gap in r²SCAN of a compound with moments on an open d shell can be several times too narrow."]}}